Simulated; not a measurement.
{"formula": "Al5As3S3", "space_group": "Pmm2", "property": "Bader charges", "method": {"name": "r²SCAN, with Bader's analysis of the density", "program": "our DFT code", "known_error": "In our tests on over 100 crystals, our DFT code's and VASP's mean charges of an element differed by 0.01 e in the median, and by about 0.3 e at most, in perchlorates, where our DFT code's match a calculation with all the electrons."}, "notes": ["Sites are numbered by element in the order of the structure's list, and are given only where an element's atoms differ by 0.05 e or more.", "A Bader charge is not an oxidation state: in a salt it's usually smaller, and in an alloy it also counts how the atoms share the space.", "Our own script averages the atoms' charges, and gives any maximum of the density on a bond between two like atoms of a non-metal or metalloid to those atoms.", "The remaining notes are on the crystal's structure and ground state.", "The gap in r²SCAN is typically 20 to 30% too narrow, by our tests."], "values": {"mean_charges_e": {"Al": 2.2, "As": -2.1, "S": -1.56}, "charges_of_unlike_sites_e": {"Al1": 2.1, "Al2": 2.28, "Al3": 2.17, "S1": -1.51, "S2": -1.59}, "mean_basin_volumes_Å3": {"Al": 6.4, "As": 37.5, "S": 35.6}}, "structure": {"cell": {"a": 3.878, "b": 11.617, "c": 5.583}, "sites": [["Al", "1a", 0, 0, 0], ["Al", "2g", 0, 0.3462, 0.0311], ["Al", "2h", 0.5, 0.1755, 0.5045], ["As", "1c", 0.5, 0, 0.2621], ["As", "2g", 0, 0.178, 0.7641], ["S", "1b", 0, 0.5, 0.8066], ["S", "2h", 0.5, 0.3367, 0.2687]], "relaxed_in": "r²SCAN", "starting_structure": "a calculated one, made by putting other elements into a structure from the Materials Project or the Crystallography Open Database and relaxing it with the learned potential PET-OMat"}, "ground_state": {"method": "r²SCAN", "program": "our DFT code", "energy_above_hull_meV_per_atom": 25, "magnetic_order": "none"}, "run_times": {"this_property": ["Our DFT code, r²SCAN single point with Bader charges (11 atoms, 160 k-points): 26 s on 4 vCPUs (AMD EPYC)."]}}